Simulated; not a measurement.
{"formula": "BiSb7Te12", "space_group": "C2/m", "property": "effective masses", "method": {"name": "HSE06 without spin–orbit coupling or phonons, as the bare bands' conductivity masses, averaged over each edge's carriers at 300 K", "program": "dft", "known_error": "Our tests don't cover masses that fail their checks, or that are from a gap under 0.1 eV."}, "notes": ["The calculated cell is nearly 8 copies of a smaller one. That folds the bands, so the next band can be the same one, brought from another wavevector.", "The remaining notes are on the crystal's structure and ground state.", "The ground state's band edges weren't searched for again with spin–orbit coupling, so its gap with that may be too wide. The ground state's two gaps alone don't show whether spin–orbit coupling has inverted the bands.", "Without spin–orbit coupling, the gap in r²SCAN+rVV10 of a compound of Pb, Bi or Po can be far wider than the real one, as it is in PbTe and Bi₂Te₃.", "With spin–orbit coupling a gap in r²SCAN+rVV10 is usually too narrow, unless the bands are inverted, so it needn't be nearer the real one than the gap without."], "caution": "Some of these results are doubtful; see the notes after them.", "structure": {"cell": {"a": 14.898, "b": 17.192, "c": 11.474, "beta": 115.62}, "sites": [["Bi", "4i", 0.1035, 0, 0.8066], ["Sb", "4i", 0.3949, 0, 0.1879], ["Sb", "8j", 0.1004, 0.2498, 0.8055], ["Sb", "8j", 0.146, 0.375, 0.1919], ["Sb", "8j", 0.1477, 0.1257, 0.1908], ["Te", "2a", 0, 0, 0], ["Te", "2b", 0, 0.5, 0], ["Te", "4g", 0, 0.2499, 0], ["Te", "4i", 0.2198, 0, 0.6411], ["Te", "4i", 0.2852, 0, 0.3531], ["Te", "8j", 0.0341, 0.3754, 0.3547], ["Te", "8j", 0.0393, 0.1284, 0.3591], ["Te", "8j", 0.215, 0.2503, 0.6455], ["Te", "8j", 0.2491, 0.3741, -0.0004]], "relaxed_in": "r²SCAN+rVV10", "starting_structure": "an ordered model of a disordered alloy, made by putting other elements into a structure from the Materials Project or the Crystallography Open Database and relaxing it with the learned potential PET-OMat"}, "values": {"electron_mass_mₑ": null, "hole_mass_mₑ": null}, "ground_state": {"method": "r²SCAN+rVV10", "program": "dft", "energy_above_hull_meV_per_atom": 0, "magnetic_order": "none"}, "notes_on_the_results": {"notes": ["Electrons at 300 K, from the DFT code's levels in HSE06, without spin–orbit coupling, for which this cell needs more memory than its runs were given. The sums are on a k-mesh of 11,664 points, which is filled where there are carriers. HSE06's levels were found at 719 distinct points, and give a gap of 0.48 eV.", "Over all their valleys, the conductivity mass is 0.12 mₑ along a, 0.13 along b and 0.40 normal to the ab plane, with a harmonic mean of 0.16. Within the layers the mass runs from 0.12 mₑ along a to 0.13 along b, with a harmonic mean of 0.12. The density-of-states mass is 0.20 mₑ, and so the complexity factor is 1.4, which is that mass over the conductivity mass's harmonic mean in all three directions, both unrounded, to the power 3/2. Among the calculated states within 0.1 eV of the edge and the valleys within 0.2 eV, the next band lies at least 0.06 eV higher at the same wavevector.", "HSE06 can misplace one valley against another by 0.1 eV. The assured values, the least that are left with any one moved that far, though none beyond 0.2 eV is moved towards the edge, are 0.19 mₑ for the density-of-states mass and 1.3 for the complexity factor. With such a move either way, of the farther valleys too, or with none, the conductivity mass is estimated at 0.11 to 0.12 mₑ in whichever direction is then lightest, and 0.38 to 0.40 in the heaviest.", "The sums are corrected by the error that their k-mesh leaves in r²SCAN, which changes the mean mass by 4%.", "The least direct gap is only 0.48 eV. Light masses often go nearly as that gap, and then share HSE06's error in it. Their mean at 300 K can be well above the mass at the edge itself.", "The electrons' figures aren't settled, and so give no value, since spin–orbit coupling may change them.", "Holes at 300 K, from the DFT code's levels in HSE06, without spin–orbit coupling, for which this cell needs more memory than its runs were given. The sums are on a k-mesh of 19,360 points, which is filled where there are carriers. HSE06's levels were found at 323 distinct points, and give a gap of 0.48 eV.", "Over all their valleys, the conductivity mass is 0.12 mₑ along a, 0.12 along b and 0.30 normal to the ab plane, with a harmonic mean of 0.15. Within the layers the harmonic mean is 0.12. The density-of-states mass is 0.14 mₑ, and so the complexity factor is 0.9, which is that mass over the conductivity mass's harmonic mean in all three directions, both unrounded, to the power 3/2. Among the calculated states within 0.1 eV of the edge and the valleys within 0.2 eV, the next band lies at least 0.09 eV lower at the same wavevector.", "HSE06 can misplace one valley against another by 0.1 eV. The assured values, the least that are left with any one moved that far, though none beyond 0.2 eV is moved towards the edge, are 0.14 mₑ for the density-of-states mass and 0.9 for the complexity factor. With such a move either way, of the farther valleys too, or with none, the conductivity mass is estimated at 0.12 mₑ in whichever direction is then lightest, and 0.29 to 0.30 in the heaviest.", "About 5% of the holes lie well away from the edge, where they were counted only on a coarse k-mesh, and as carrying no current.", "The holes' figures aren't settled, and so give no value, since spin–orbit coupling may change them.", "Spin–orbit coupling, which is left out, takes much of r²SCAN's gap, so the real masses may be far from these, and even several times lighter."]}, "run_times": {"this_property": ["HSE06 single point with band energies, 139 runs (40 atoms, 4 k-points): from 55 s (bands at 2 k-points) to 6.4 min (bands at 8 k-points) on 32 vCPUs, summing to 6.6 h.", "r²SCAN single point with band energies, 130 runs (40 atoms, 9 k-points): from 22 s (bands at 6 k-points) to 1.8 min (bands at 24 k-points) on 32 vCPUs, summing to 1.8 h.", "r²SCAN+SOC single point with band energies, 10 runs (40 atoms, 9 k-points): from 3.7 min (bands at 1 k-point) to 14 min (bands at 11 k-points) on 32 vCPUs (AMD EPYC), summing to 73 min.", "The DFT code, check of an input that wasn't run, unfinished, 2 runs: 21 to 27 s each on 32 vCPUs (Intel Xeon).", "Together these used 311 vCPU-hours."]}}